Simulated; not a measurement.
{"formula": "CoVTe2", "space_group": "Cmce", "property": "relaxed structure and formation energy", "method": {"name": "r²SCAN+rVV10", "program": "dft", "known_error": "On layered crystals in our tests, it missed measured formation enthalpies by 0.08 eV per atom and volumes by 1.9% on average. Its competing phases and elements may have used any of our builds. Put on one zero, their energies agreed within 0.13 meV per atom in nine of ten, but about one magnetic run in fifty ended in another state."}, "notes": ["A learned potential took the relaxation's first steps, and DFT finished it. No distortion of lower symmetry was looked for, except any that an order of spins or orbitals brings, so the crystal may be unstable against one.", "The values with spin–orbit coupling rest on a further run, with no atom moved and the spins started along c. All the others leave it out.", "The hull is built from a list of measured and predicted phases of these elements, in the same method. Most of those were relaxed by a learned potential and then loosely by DFT, which in a few left the potential's cell as it was.", "In our tests the cohesive energies of 22 transition metals missed by 0.4 eV per atom on average, and a compound carries its elements' errors in proportion.", "The states at the Fermi level are averaged over about 0.1 eV.", "A label such as Te1 counts that element's sites, in the structure's order.", "The formation energy is relative to ferromagnetic fcc Co (lower in r²SCAN+rVV10 than its usual form), bcc V and trigonal Te.", "r²SCAN+rVV10 can give a metal moments that are too large, or that the real one lacks, and can choose the wrong order.", "r²SCAN puts the magnetic metals Cr, Fe and Co too low in energy beside many of their compounds, so this crystal's energy above the hull may be too high."], "structure": {"cell": {"a": 7.808, "b": 14.573, "c": 6.272}, "sites": [["Co", "8f", 0, 0.0568, 0.1395], ["V", "8d", 0.2926, 0, 0], ["Te", "8e", 0.25, 0.1556, 0.25], ["Te", "8f", 0, 0.1068, 0.7388]], "relaxed_in": "r²SCAN+rVV10", "before_relaxation": {"source": "a guess, made by putting other elements into another crystal's structure, and relaxing or resizing it with learned potentials", "space_group": "Cmce", "cell": {"a": 8.033, "b": 14.891, "c": 6.249}, "sites": [["Co", "8f", 0, 0.0579, 0.1442], ["V", "8d", 0.2958, 0, 0], ["Te", "8e", 0.25, 0.1512, 0.25], ["Te", "8f", 0, 0.103, 0.7421]]}}, "values": {"formation_energy_eV_per_atom": -0.295, "energy_above_hull_meV_per_atom": 115, "cohesive_energy_eV_per_atom": 4.03, "band_gap_eV": 0.0, "states_at_fermi_level_per_eV_per_atom": 0.37, "unenhanced_sommerfeld_coefficient_mJ_per_K2_per_mol_of_atoms": 0.87, "density_g_per_cm3": 6.8, "volume_Å3_per_atom": 22.3, "magnetic_order": "antiferromagnetic", "kind_of_order_is_decided_in_this_method": true, "net_moment_μB_per_formula_unit": 0.0, "formation_energy_with_spin_orbit_eV_per_atom": -0.289, "band_gap_with_spin_orbit_eV": 0.0, "states_at_fermi_level_with_spin_orbit_per_eV_per_atom": 0.37, "dimensions_of_bonding": 2, "is_polar": false, "nearest_neighbours_Å": {"Co–Co": 2.41, "Co–Te": 2.5, "Co–V": 2.58}, "neighbours": {"Co": "1 Co at 2.41 Å, 4 Te (1 at 2.50, 2 at 2.52 and 1 at 2.62 Å) and 4 V (2 at 2.58 and 2 at 2.90 Å) [CoTe₄ tetrahedron, angles 96 to 124°]", "V": "4 Co (2 at 2.58 and 2 at 2.90 Å), 6 Te (2 at 2.70, 2 at 2.78 and 2 at 3.21 Å) and 3 V (2 at 3.21 and 1 at 3.24 Å) [VTe₆ octahedron, uneven bonds, angles 79 to 106°]", "Te1": "2 Co at 2.52 Å (110° apart) and 2 V at 2.78 Å", "Te2": "2 Co at 2.50 and 2.62 Å and 4 V (2 at 2.70 and 2 at 3.21 Å)"}, "lowest_mixture_of_other_formulas": [{"formula": "VTe2", "space_group": "Pa-3", "share_of_atoms": 0.75, "formation_energy_eV_per_atom": -0.547, "structure_is_by_analogy": true}, {"formula": "Co", "share_of_atoms": 0.25}], "energy_above_that_mixture_meV_per_atom": 115}, "notes_on_the_results": {"notes": ["Through its 4 Te, Co shares faces with 2 V, edges with 1 Co and 2 V, and corners with 2 Co (Co–Te–Co 110°) and 2 V. Through its 6 Te, V shares faces with 2 Co and 2 V, edges with 2 Co and 2 V, and corners with 2 Co and 4 V (V–Te–V 115°).", "The strongest bonds, judged by their lengths, form layers, and the shortest contact between those is Te–Te at 3.98 Å.", "Another structure of this formula, one built by analogy with a form of CoTaTe₂, in space group P2_1/c, lies 14 meV per atom below the crystal. That structure has a formation energy of −0.310 eV per atom and 22.7 Å³ per atom, and is listed with 16 atoms in its primitive cell. On its own mesh of k-points, that structure's gap is zero in r²SCAN+rVV10 (a full calculation may find another magnetic order, and a gap that differs by about 1 eV).", "The relaxed crystal is itself among the listed phases, one built by analogy with a form of CoNbTe₂."]}, "run_times": {"relaxation_and_ground_state": ["The learned potential PET-OMat, first guess at the structure, which DFT may not use (16 atoms): 7 s on 4 vCPUs (AMD EPYC).", "r²SCAN+rVV10 single point, 2 runs (16 atoms, 36 k-points, spin-polarised): 39 to 50 s each on 4 vCPUs (Intel Xeon).", "r²SCAN+rVV10 single point, 60 runs (light settings): from 10 s (16 atoms, 128 k-points) to 2.8 min (16 atoms, 128 k-points, spin-polarised) on 16 vCPUs, summing to 58 min.", "r²SCAN+rVV10 relaxation, 11 runs (spin-polarised): from 29 s to 3.4 min (both of those: 16 atoms, 120 k-points, 7 steps) on 16 vCPUs, summing to 16 min.", "r²SCAN+rVV10 single point (16 atoms, 128 k-points, spin-polarised, light settings): 12 min on 16 vCPUs (Intel Xeon).", "r²SCAN+rVV10 single point with band energies (32 atoms, 140 k-points, bands at 84 k-points, spin-polarised): 4.2 min on 16 vCPUs (Intel Xeon).", "r²SCAN+rVV10 single point with density of states (32 atoms, 24 k-points, 192-point k-mesh for the density of states, spin-polarised): 37 s on 16 vCPUs (AMD EPYC).", "r²SCAN+rVV10+SOC single point with density of states (32 atoms, 24 k-points, 192-point k-mesh for the density of states): 7.1 min on 16 vCPUs (Intel Xeon).", "Together these used 26 vCPU-hours."]}}